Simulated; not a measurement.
{"formula": "La4RhGe", "space_group": "P2_1/m", "property": "magnetic ground state among collinear orders", "method": {"name": "r²SCAN", "program": "dft", "known_error": "On metals with no moment on V to Ni or in an f shell in our tests, it told rightly whether a magnet has a net moment or is an antiferromagnet in 4 of 7, gave moments to 7 of 18 that have no magnetic order, and made weak magnets' moments several times too large. Its competing phases and elements may have used any of our builds. Put on one zero, their energies agreed within 0.13 meV per atom in nine of ten, but about one magnetic run in fifty ended in another state."}, "notes": ["The moments are spins alone, and a site's is that within a sphere whose radius is about 0.4 of its atom's shortest bond.", "A label such as La1 counts that element's sites, in the structure's order."], "caution": "Some of these results are doubtful; see the notes after them.", "structure": {"cell": {"a": 6.542, "b": 7.093, "c": 7.977, "beta": 92.19}, "sites": [["La", "2e", 0.0917, 0.25, 0.0886], ["La", "2e", 0.8707, 0.25, 0.6068], ["La", "4f", 0.4121, 0.5004, 0.7689], ["Rh", "2e", 0.694, 0.25, 0.9326], ["Ge", "2e", 0.3053, 0.25, 0.4499]], "relaxed_in": "r²SCAN", "starting_structure": "a calculated one from the Alexandria database"}, "values": {"magnetic_order": "antiferromagnetic", "kind_of_order_is_decided_in_this_method": true, "net_moment_μB_per_formula_unit": 0.0, "site_moments_μB": {"La1": [0.04, -0.04], "La2": [0.05, -0.05], "La3": [0.06, -0.06], "Rh": [0.02, -0.02]}, "list_of_orders": [{"order": "the ground state's order (spins opposed in none of the La2–La3 pairs at 3.73 Å, all of the La1–La3 pairs at 3.79 Å, all of the La3–La3 pairs at 3.82 Å, none of the La1–La3 pairs at 3.83 Å and all of the La2–La2 pairs at 6.08 Å)", "energy_meV_per_magnetic_atom": -1.8}, {"order": "parallel spins", "energy_meV_per_magnetic_atom": 0}, {"order": "spins opposed in none of the La2–La3 pairs at 3.73 Å, all of the La3–La3 pairs at 3.82 Å and none of the La2–La2 pairs at 6.08 Å", "energy_meV_per_magnetic_atom": 0.2}]}, "ground_state": {"method": "r²SCAN", "program": "dft", "energy_above_hull_meV_per_atom": 78}, "notes_on_the_results": {"notes": ["By their coarse meshes of k-points, the list's energies can be several meV off.", "Spins are parallel out to 3.80 Å, and opposed in all of the La3–La3 pairs at 3.82 Å and in all of the La1–La3 pairs at 3.83 Å. Each spin is spread over several atoms or lies between them. The spin density's absolute value adds up to 1.48 μB per formula unit, and the moments within atomic spheres, without their signs, to 0.23. The state that counts as parallel spins has a net moment of 0.82 μB per formula unit, though part of that state's own spin density is opposed, so that its absolute value adds up to 1.32. DFT often gives a metal weak moments that the real one lacks, so this one's may not be real.", "This is the lowest state found from 26 collinear starts. The list's distances and energies, per La, are from rougher runs with fewer k-points, on the structure relaxed from parallel spins. With the two compared states relaxed and with the full k-points, this state lies 3.1 meV per La below parallel spins. Most of the moment lies outside the spheres of the atoms that count as magnetic, so these energies aren't couplings between those atoms' spins. The list leaves out the starts that lost their opposed spins, or that were compared only on other k-points, and some higher states. On the structure relaxed from parallel spins, this order lies 0.6 meV per La below them with the full k-points, and 0.7 below them with a finer mesh."]}}